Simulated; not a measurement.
{"series": "H beside an impurity on one N site of GaN (at N97) in a stack of Al₀.₂₅Ga₀.₇₅N on GaN(0001), by the impurity", "what_changes": "the impurity", "about": "These values are gathered from the members' own records, and the series may have further members that aren't given here. A pair of members is compared in the methods that have both. The methods disagree on it if two put it in opposite orders, each by more than any stated margin, and it's otherwise too close to tell if one is within that margin. Signs are counted likewise. A percentage is null where the mean size is within the margin. Agreement between methods doesn't show that they're right.", "quantities": [{"quantity": "the binding energy against the free atoms or radicals, in eV, with the Fermi level at mid-gap in GaN", "methods_and_checks": ["Plane-wave PAW DFT, with waves that fade out about a cutoff of 510 eV and end at 561, the one k-point (¼, ¼, ¼) and 0.01 eV of Gaussian smearing. The meta-GGA r²SCAN and the screened hybrid HSE06 each relaxed all the atoms, at a fixed lattice. The learned potential PET-MAD proposed the forms. Each defect is in its lowest held charge, and a group such as OH is whole unless a note says otherwise. A layer's band edges are calculated apart, in the same functional on a k-mesh, and lined up by the potential at its inner atoms. They are the bulk material's, and lack a thin layer's confinement, though a monolayer's are those of the lone sheet. A crystal's have r²SCAN's shift from spin–orbit coupling, which nothing else has, and a glass's lie in the tails of its bands. Against 10 measured activation energies of H₂'s reaction with dangling bonds and of the H's loss, with zero-point terms, HSE06 was 0.35 eV off on average (16% of their size). That missed our marks, but beat predicting no change between like cases. The others' mean misses were: HISS 0.36 eV (17%), r²SCAN 0.39 eV (18%). At the Si and Ge of a channel, its barriers counted from H₂ in the gas were on average 0.33 eV too low (21%), and its energies to free an H atom 0.48 eV too high (18%). Some of the measured barriers count from H₂ dissolved in the oxide, which could move that first error by 0.1 eV (6%) either way. Those are all in Si, SiGe, SiC or SiO₂, and no other material's, passivant's or step's energy was checked. r²SCAN's anharmonic X–H stretches were on average 2.6% from 12 measured ones, some of them on free surfaces. That failed our check, as it did no better between like cases than predicting no change. Against 10 measured levels of dangling bonds at Si and SiC under SiO₂, HSE06 was 0.58 eV off on average (28% of the gap). That failed our check, as it did no better between like cases than predicting no change. On Si its +1/0 levels were on average 0.31 eV too low (28%), and its 0/−1 levels 0.13 eV too high (12%). On SiC those of a C adatom over a second-layer C, which may not be the measured centre, were 2.01 eV too high (62%). Against 46 measured levels of main-group defects in bulk crystals, placed in the middle of such stacks' channels, HSE06 gave a value for 43, and was 0.13 eV off on average (7% of the gap). That missed our marks, but beat predicting no change between like cases. Against 24 measured levels of transition metals placed likewise, HSE06 was 0.18 eV off on average (13% of the gap). That passed our check. Against 7 measured valence offsets of heterojunctions, HSE06 was 0.12 eV off on average (23% of their size). That missed our marks, but beat predicting no change between like cases. HSE06's isotropic hyperfine couplings were a median of 22% from 9 measured ones. That missed our marks, but beat predicting no change between like cases."], "members": [{"member": "C", "note": "At mid-gap HSE06 has the charge −1 when bare, and 0 with the passivant. In HSE06's charge +1 the passivant isn't bonded to C321, as it is in the rest. A level between the two sorts moves the passivant, which may have a barrier.", "HSE06": 2.54, "HISS": 2.54, "r²SCAN": 2.43}, {"member": "O", "note": "At mid-gap HSE06 has the charge +1 when bare, and +2 with the passivant. In HSE06's charge +2 and 0 the passivant isn't bonded to O321, as it is in the rest. A level between the two sorts moves the passivant, which may have a barrier. With the passivant: In charge +1 the atoms ended in different forms in HSE06 and r²SCAN, so part of their difference is one of structure.", "HSE06": 1.01, "HISS": 1.02, "r²SCAN": 0.9}], "agreement": {"margin": 0.05, "all methods": {"on_each_member's_sign": {"agree": 2, "disagree": 0}, "on_each_pair's_order": {"agree": 1, "disagree": 0}}, "HISS against HSE06": {"on_each_member's_sign": {"agree": 2, "disagree": 0}, "on_each_pair's_order": {"agree": 1, "disagree": 0}, "mean_difference": 0.005, "mean_absolute_difference_as_percent_of_the_mean_size": 0.3, "mean_absolute_difference_in_changes_between_members_as_percent_of_their_mean_size": 0.7}, "r²SCAN against HSE06": {"on_each_member's_sign": {"agree": 2, "disagree": 0}, "on_each_pair's_order": {"agree": 1, "disagree": 0}, "mean_difference": -0.11, "mean_absolute_difference_as_percent_of_the_mean_size": 6.2, "mean_absolute_difference_in_changes_between_members_as_percent_of_their_mean_size": 0.0}}}, {"quantity": "the energy that passivation takes up, in eV, with atoms exchanged with their elements and the Fermi level at mid-gap in GaN", "methods_and_checks": ["Plane-wave PAW DFT, with waves that fade out about a cutoff of 510 eV and end at 561, the one k-point (¼, ¼, ¼) and 0.01 eV of Gaussian smearing. The meta-GGA r²SCAN and the screened hybrid HSE06 each relaxed all the atoms, at a fixed lattice. The learned potential PET-MAD proposed the forms. Each defect is in its lowest held charge, and a group such as OH is whole unless a note says otherwise. A layer's band edges are calculated apart, in the same functional on a k-mesh, and lined up by the potential at its inner atoms. They are the bulk material's, and lack a thin layer's confinement, though a monolayer's are those of the lone sheet. A crystal's have r²SCAN's shift from spin–orbit coupling, which nothing else has, and a glass's lie in the tails of its bands. Against 10 measured activation energies of H₂'s reaction with dangling bonds and of the H's loss, with zero-point terms, HSE06 was 0.35 eV off on average (16% of their size). That missed our marks, but beat predicting no change between like cases. The others' mean misses were: HISS 0.36 eV (17%), r²SCAN 0.39 eV (18%). At the Si and Ge of a channel, its barriers counted from H₂ in the gas were on average 0.33 eV too low (21%), and its energies to free an H atom 0.48 eV too high (18%). Some of the measured barriers count from H₂ dissolved in the oxide, which could move that first error by 0.1 eV (6%) either way. Those are all in Si, SiGe, SiC or SiO₂, and no other material's, passivant's or step's energy was checked. r²SCAN's anharmonic X–H stretches were on average 2.6% from 12 measured ones, some of them on free surfaces. That failed our check, as it did no better between like cases than predicting no change. Against 10 measured levels of dangling bonds at Si and SiC under SiO₂, HSE06 was 0.58 eV off on average (28% of the gap). That failed our check, as it did no better between like cases than predicting no change. On Si its +1/0 levels were on average 0.31 eV too low (28%), and its 0/−1 levels 0.13 eV too high (12%). On SiC those of a C adatom over a second-layer C, which may not be the measured centre, were 2.01 eV too high (62%). Against 46 measured levels of main-group defects in bulk crystals, placed in the middle of such stacks' channels, HSE06 gave a value for 43, and was 0.13 eV off on average (7% of the gap). That missed our marks, but beat predicting no change between like cases. Against 24 measured levels of transition metals placed likewise, HSE06 was 0.18 eV off on average (13% of the gap). That passed our check. Against 7 measured valence offsets of heterojunctions, HSE06 was 0.12 eV off on average (23% of their size). That missed our marks, but beat predicting no change between like cases. HSE06's isotropic hyperfine couplings were a median of 22% from 9 measured ones. That missed our marks, but beat predicting no change between like cases."], "members": [{"member": "C", "note": "At mid-gap HSE06 has the charge −1 when bare, and 0 with the passivant. In HSE06's charge +1 the passivant isn't bonded to C321, as it is in the rest. A level between the two sorts moves the passivant, which may have a barrier.", "HSE06": -0.28, "HISS": -0.27, "r²SCAN": -0.09}, {"member": "O", "note": "At mid-gap HSE06 has the charge +1 when bare, and +2 with the passivant. In HSE06's charge +2 and 0 the passivant isn't bonded to O321, as it is in the rest. A level between the two sorts moves the passivant, which may have a barrier. With the passivant: In charge +1 the atoms ended in different forms in HSE06 and r²SCAN, so part of their difference is one of structure.", "HSE06": 1.26, "HISS": 1.24, "r²SCAN": 1.44}], "agreement": {"margin": 0.05, "all methods": {"on_each_member's_sign": {"agree": 2, "disagree": 0}, "on_each_pair's_order": {"agree": 1, "disagree": 0}}, "HISS against HSE06": {"on_each_member's_sign": {"agree": 2, "disagree": 0}, "on_each_pair's_order": {"agree": 1, "disagree": 0}, "mean_difference": -0.005, "mean_absolute_difference_as_percent_of_the_mean_size": 1.9, "mean_absolute_difference_in_changes_between_members_as_percent_of_their_mean_size": 1.9}, "r²SCAN against HSE06": {"on_each_member's_sign": {"agree": 2, "disagree": 0}, "on_each_pair's_order": {"agree": 1, "disagree": 0}, "mean_difference": 0.185, "mean_absolute_difference_as_percent_of_the_mean_size": 24.0, "mean_absolute_difference_in_changes_between_members_as_percent_of_their_mean_size": 0.6}}}, {"quantity": "the level +1/0 with the passivant, in eV over the valence edge of GaN", "methods_and_checks": ["Plane-wave PAW DFT, with waves that fade out about a cutoff of 510 eV and end at 561, the one k-point (¼, ¼, ¼) and 0.01 eV of Gaussian smearing. The meta-GGA r²SCAN and the screened hybrid HSE06 each relaxed all the atoms, at a fixed lattice. The learned potential PET-MAD proposed the forms. Each defect is in its lowest held charge, and a group such as OH is whole unless a note says otherwise. A layer's band edges are calculated apart, in the same functional on a k-mesh, and lined up by the potential at its inner atoms. They are the bulk material's, and lack a thin layer's confinement, though a monolayer's are those of the lone sheet. A crystal's have r²SCAN's shift from spin–orbit coupling, which nothing else has, and a glass's lie in the tails of its bands. Against 10 measured activation energies of H₂'s reaction with dangling bonds and of the H's loss, with zero-point terms, HSE06 was 0.35 eV off on average (16% of their size). That missed our marks, but beat predicting no change between like cases. The others' mean misses were: HISS 0.36 eV (17%), r²SCAN 0.39 eV (18%). At the Si and Ge of a channel, its barriers counted from H₂ in the gas were on average 0.33 eV too low (21%), and its energies to free an H atom 0.48 eV too high (18%). Some of the measured barriers count from H₂ dissolved in the oxide, which could move that first error by 0.1 eV (6%) either way. Those are all in Si, SiGe, SiC or SiO₂, and no other material's, passivant's or step's energy was checked. r²SCAN's anharmonic X–H stretches were on average 2.6% from 12 measured ones, some of them on free surfaces. That failed our check, as it did no better between like cases than predicting no change. Against 10 measured levels of dangling bonds at Si and SiC under SiO₂, HSE06 was 0.58 eV off on average (28% of the gap). That failed our check, as it did no better between like cases than predicting no change. On Si its +1/0 levels were on average 0.31 eV too low (28%), and its 0/−1 levels 0.13 eV too high (12%). On SiC those of a C adatom over a second-layer C, which may not be the measured centre, were 2.01 eV too high (62%). Against 46 measured levels of main-group defects in bulk crystals, placed in the middle of such stacks' channels, HSE06 gave a value for 43, and was 0.13 eV off on average (7% of the gap). That missed our marks, but beat predicting no change between like cases. Against 24 measured levels of transition metals placed likewise, HSE06 was 0.18 eV off on average (13% of the gap). That passed our check. Against 7 measured valence offsets of heterojunctions, HSE06 was 0.12 eV off on average (23% of their size). That missed our marks, but beat predicting no change between like cases. HSE06's isotropic hyperfine couplings were a median of 22% from 9 measured ones. That missed our marks, but beat predicting no change between like cases."], "members": [{"member": "C", "note": "In HSE06's charge +1 the passivant isn't bonded to C321, as it is in the rest. A level between the two sorts moves the passivant, which may have a barrier.", "HSE06": -0.38, "HISS": -0.04, "TASK": -0.77, "r²SCAN": -0.68}, {"member": "O", "note": "In HSE06 these two charges are never the lowest together. In HSE06's charge +2 and 0 the passivant isn't bonded to O321, as it is in the rest. A level between the two sorts moves the passivant, which may have a barrier. With the passivant: In charge +1 the atoms ended in different forms in HSE06 and r²SCAN, so part of their difference is one of structure.", "HSE06": 1.35, "HISS": 1.75, "TASK": 0.75, "r²SCAN": 0.84}], "agreement": {"margin": 0.05, "HISS against HSE06": {"on_each_member's_sign": {"agree": 1, "disagree": 0, "too_close_to_tell": 1}, "on_each_pair's_order": {"agree": 1, "disagree": 0}, "mean_difference": 0.37, "mean_absolute_difference_as_percent_of_the_mean_size": 42.8, "mean_absolute_difference_in_changes_between_members_as_percent_of_their_mean_size": 3.5}, "TASK against HSE06": {"on_each_member's_sign": {"agree": 2, "disagree": 0}, "on_each_pair's_order": {"agree": 1, "disagree": 0}, "mean_difference": -0.495, "mean_absolute_difference_as_percent_of_the_mean_size": 57.2, "mean_absolute_difference_in_changes_between_members_as_percent_of_their_mean_size": 12.1}, "r²SCAN against HSE06": {"on_each_member's_sign": {"agree": 2, "disagree": 0}, "on_each_pair's_order": {"agree": 1, "disagree": 0}, "mean_difference": -0.405, "mean_absolute_difference_as_percent_of_the_mean_size": 46.8, "mean_absolute_difference_in_changes_between_members_as_percent_of_their_mean_size": 12.1}}}]}